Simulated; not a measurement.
{"material": "amorphous Si₄₁Se₅₉", "nominal_atomic_percent": {"Se": 59.0, "Si": 41.0}, "how_its_cells_were_made": "A learned potential (a NEP) cooled 6 melts of about 100 atoms (starting temperature 1200 K) at 0.7 K/ps, under 0.3 GPa, and another, PET-MAD, annealed them. VASP, in r²SCAN+rVV10 without spin, then relaxed each glass's atoms and volume at 0 K. The melts were cooled under a load, which was chosen to bring six trial glasses near their measured densities. So fast a quench leaves more disorder than a real glass has, and the composition may really crystallise or unmix.", "cells": 6, "density": {"method": "The volume that VASP's r²SCAN+rVV10 gave after the learned potential's quench.", "known_error": "It was about 4% under the measured density in 32 chalcogenide glasses and films.", "g_per_cm3": 3.25}, "thermal_conductivity": {"method": "Calculated by the harmonic theory of Allen and Feldman, in r²SCAN+rVV10 without spin, by our plane-wave PAW DFT code. That relaxed each cell's atoms again at its volume, to 0.003 eV/Å, and found its force constants by perturbation theory, at 300 eV and Γ. They were interpolated to 4×4×4 wavevectors, with the long-ranged forces of the Born charges. A mode's diffusivity sums its couplings to the others by the heat flux, and we gave that sum's delta function a Gaussian's standard deviation of 0.54 to 0.56 meV, which is four spacings of the lower half of the modes. The modes have Bose–Einstein statistics, and the structure is frozen at every temperature. Anharmonicity, the long free paths of sound waves, any electrons' heat and a film's interfaces are left out.", "known_error": "It usually reads low, and it failed its check on changes. For about 35 chalcogenide glasses and films at room temperature, it gave a median of about 0.75 of the measured value, and 0.6 to 1.15 for eight in ten. Most bulk selenides read about 0.7, as did Ge₂Sb₂Te₅, the best-measured film, while one laboratory's films and two Te-rich glasses mostly read high. It followed the changes among bulk Ge–Ga–Se glasses, but among like tellurides it did worse than assuming none. Other temperatures are unchecked, and many such glasses soften or crystallise below 600 K.", "numerical_tests": "In tests on about ten chalcogenide cells, another k-point moved the value at 300 K by up to 4%, and the recommended 500 eV by about 1% at most. Leaving out the Born charges' forces lowered it by 2 to 6%. VASP's force constants, with our own sum, gave 7% more in one cell. Twice the atoms moved GeSe₂'s by −1 ± 3%.", "at_300_k_w_per_m_k": 0.182, "its_standard_error_over_the_cells": 0.005, "by_cell_at_300_k_w_per_m_k": {"1": 0.172, "2": 0.182, "3": 0.192, "4": 0.162, "5": 0.196, "6": 0.188}, "thermal_diffusivity_at_300_k_mm2_per_s": 0.148, "by_temperature_w_per_m_k": {"100 K": 0.141, "150 K": 0.159, "200 K": 0.171, "250 K": 0.177, "300 K": 0.182, "400 K": 0.187, "500 K": 0.19, "600 K": 0.191}}, "minimum_thermal_conductivity": {"method": "Cahill and Pohl's formula, for comparison, with the speeds of sound from Voigt's averages of VASP's r²SCAN+rVV10 elastic constants. For those a learned potential proposed how the ions follow a strain.", "known_error": "It reads high. For about 35 chalcogenides, the value at 300 K was a median 1.3 times the measured one, and 1.1 to 2.1 for eight in ten. Such cells' Young's moduli average about 14% under the measured ones, so the speeds are probably a little low.", "longitudinal_and_transverse_speeds_km_per_s": [2.73, 1.51], "at_300_k_w_per_m_k": 0.33, "at_high_temperature_w_per_m_k": 0.33}, "thermodynamics": {"method": "Our harmonic sums over the same r²SCAN+rVV10 modes of our DFT code, at constant volume.", "known_error": "They weren't checked against measurements. They leave out anharmonicity, expansion, the glass transition and the configurational entropy.", "heat_capacity_j_per_g_k": {"100 K": 0.228, "150 K": 0.29, "200 K": 0.332, "250 K": 0.359, "300 K": 0.377, "400 K": 0.398, "500 K": 0.408, "600 K": 0.414}, "vibrational_entropy_at_300_k_j_per_k_and_mole_of_atoms": 32.5, "zero_point_energy_mev_per_atom": 42.1}, "vibrations": {"method": "Our sums over the same harmonic r²SCAN+rVV10 modes and Allen–Feldman diffusivities of our DFT code, with the cells pooled. A participation ratio is 1 where all atoms share a mode's energy equally.", "known_error": "They weren't checked against measurements. In four cells of various glasses, VASP's wavenumbers agreed within about 5 cm⁻¹ (root mean square). So small a cell describes the lowest band poorly, and overstates a localised mode's participation ratio.", "columns": ["per cent of the modes", "their mean diffusivity in mm²/s", "per cent of the conductivity at 300 K", "their mean participation ratio at Γ", "per cent of the infrared intensity at Γ, by the Born charges of every cell"], "by_wavenumber_per_cm": {"0 to 50": [10.0, 0.381, 29.2, 0.32, 0.2], "50 to 100": [18.6, 0.213, 30.2, 0.34, 0.9], "100 to 150": [17.6, 0.14, 18.4, 0.39, 1.5], "150 to 200": [8.3, 0.077, 4.7, 0.27, 1.7], "200 to 250": [6.9, 0.044, 2.1, 0.16, 2.9], "250 to 300": [3.4, 0.021, 0.5, 0.13, 6.3], "300 to 350": [4.5, 0.029, 0.8, 0.11, 14.0], "350 to 400": [8.2, 0.114, 5.6, 0.18, 44.6], "400 to 450": [10.4, 0.103, 5.8, 0.2, 16.8], "450 to 500": [8.9, 0.056, 2.6, 0.14, 9.8], "500 to 550": [2.9, 0.01, 0.1, 0.05, 1.2], "550 to 600": [0.3, 0.0, 0.0, 0.03, 0.2]}}, "dielectric_response": {"method": "Perturbation theory in r²SCAN+rVV10 by our DFT code, on one shifted k-point, with the ions' part from the harmonic modes at Γ. One soft mode can dominate that part in a cell, so these are medians over every cell.", "known_error": "These weren't checked against measurements, and defect levels in a quenched cell's gap can inflate them. In 99 chalcogenide cells the electronic constant was a median 6% above that of a method in VASP, and the static one 9%.", "electronic_dielectric_constant": 5.39, "static_dielectric_constant": 7.01, "mean_born_charges_e": {"Se": -1.21, "Si": 1.74}}, "run_times": ["r²SCAN+rVV10 relaxation, perturbation theory with a field and Allen–Feldman sums in our DFT code, 6 runs (100 atoms): 519 to 877 s each on 16 vCPUs (AMD EPYC)."]}